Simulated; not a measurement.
{"formula": "Ag2HgGeSe2S2", "space_group": "C2", "property": "band gap under pressure", "method": {"name": "r²SCAN+rVV10, from cells of slightly less and more volume with the shape and atoms relaxed, at 0 K", "program": "dft", "known_error": "In our tests of r²SCAN on nine mostly stiff crystals without moments, the gap's dE/d ln V was on average 1.0 eV from the measured one and its dE/dP 7 meV per GPa, though a soft crystal's error per GPa can be many times that."}, "notes": ["The slopes leave out spin–orbit coupling, which can change them.", "The remaining notes are on the crystal's structure and ground state.", "r²SCAN+rVV10 puts Cu's and Ag's filled d levels too high, so such a compound's gap is typically 0.6 to 1.1 eV too narrow, and can close."], "caution": "The crystal's structure or ground state is in some doubt; see the notes after the results.", "structure": {"cell": {"a": 12.978, "b": 5.687, "c": 5.764, "beta": 115.45}, "sites": [["Ag", "4c", 0.2427, 0, 0.2915], ["Hg", "2a", 0, 0.3998, 0], ["Ge", "2b", 0, 0.9313, 0.5], ["Se", "4c", 0.1313, 0.1796, 0.829], ["S", "4c", 0.1072, 0.7241, 0.3598]], "relaxed_in": "r²SCAN+rVV10", "starting_structure": "a calculated one from the Open Quantum Materials Database"}, "values": {"gap_slope_with_pressure_meV_per_GPa": 170, "gap_slope_with_log_volume_eV": -6.8, "least_direct_gap_slope_with_log_volume_eV": -6.8, "hydrostatic_bulk_modulus_GPa": 40.0}, "ground_state": {"method": "r²SCAN+rVV10", "program": "dft", "energy_above_hull_meV_per_atom": 21, "band_gap_eV": 0.51, "band_gap_with_spin_orbit_eV": 0.5, "magnetic_order": "none"}, "notes_on_the_results": {"notes": ["With 2% less and more volume (steps of 0.02 in ln V), and the shape and atoms relaxed, the pressure changes by +0.79 and −0.82 GPa, which is a bulk modulus of 40.0 GPa. Each 1% of volume changes a by 0.51%, b by 0.37% and c by 0.12%, and the angles too.", "The r²SCAN+rVV10 gap changes by +138 meV when squeezed and by −134 meV when stretched, so dE/d ln V is −6.80 eV and dE/dP is 169.9 meV per GPa.", "The gap stays direct, so the least direct gap has nearly the same slope.", "The remaining notes are on the crystal's structure and ground state.", "The crystal's relaxation moved far from the starting structure."]}, "run_times": {"this_property": ["r²SCAN+rVV10 relaxation in a fixed cell, 9 runs (8 atoms, 200 k-points): from 18 s (5 steps) to 43 s (7 steps) on 16 vCPUs (AMD EPYC), summing to 3.9 min.", "r²SCAN+rVV10 single point with band energies, 3 runs (8 atoms, 128 k-points, bands at 48 k-points): 21 to 36 s each on 4 vCPUs (AMD EPYC), summing to 80 s.", "Together these used 68 vCPU-minutes."]}}